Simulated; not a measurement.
{"formula": "SrRh2As2", "space_group": "P4/nmm", "property": "orbital make-up of the electronic states", "method": {"name": "r²SCAN, with Löwdin's projections of the states", "program": "our DFT code", "known_error": "In our tests on 61 crystals, our DFT code and VASP agreed within 0.05 eV on a centre and 1 point on a share nine times in ten, but another choice of orbitals often changes a share by 10 to 60% of itself, and typically moves a centre by 0.1 eV, or by 0.3 for an early metal's d and 0.7 for a metal's p."}, "notes": ["Our DFT code projects the states on free atoms' orbitals, made orthogonal by Löwdin's method, and our own script averages over energy, so counts and shares are approximate.", "A shell's centre is the mean energy of the middle 80% of its filled states, over all its element's atoms, and its marks are the means around their 10% and 90% points. Its count includes its share of the bonds, so a formally empty shell has one too.", "Energies are from the Fermi level, and states are counted down to −12 eV, or −17 for As 4s and As 4p. A shell may have gaps between its marks, so its centre is a mean and needn't be a level. Weight in a distant band can pull a mark far out, and the centre too.", "Densities of states are of both spins, and are converged to about 5%, except beside narrow peaks and in dips. Those at the Fermi level are averaged over about 0.1 eV, so beside a steep edge they take in its tail.", "The rest of the states lies in shells that aren't named, such as most elements' outer s, or in no orbital, as between the atoms. Most metals' empty p shells aren't projected on, so their neighbours' counts and shares take in part of that weight.", "The empty d shell of Sr is projected on for the shares, and not for the counts.", "The d shell of Sr is wide enough to take in part of the neighbours' states, so its weight at the Fermi level can be too high."], "caution": "The crystal's structure or ground state is in some doubt; see the notes after the results.", "values": {"filled_shells": {"Rh 4d": {"electrons_per_atom": 8.4, "centre_eV": -2.8, "lower_mark_eV": -5.1, "upper_mark_eV": -1.1}, "As 4s": {"electrons_per_atom": 1.6, "centre_eV": -11.82, "lower_mark_eV": -12.7, "upper_mark_eV": -6.9}, "As 4p": {"electrons_per_atom": 3.7, "centre_eV": -4.08, "lower_mark_eV": -5.9, "upper_mark_eV": -0.8}}, "states_at_the_fermi_level_per_eV_per_atom": 0.51, "mean_states_per_eV_per_atom_in_ranges_from_the_fermi_level": {"−1.5 to 0 eV": 0.59, "−0.3 to 0 eV": 0.55, "0 to 0.3 eV": 0.53, "0 to 1.5 eV": 0.44}, "shares_at_the_fermi_level_percent": {"Rh 4d": 50, "As 4p": 28, "Sr 4d": 13, "As 4s": 4, "the rest": 5}, "states_at_the_fermi_level_per_eV_per_atom_of_its_element": {"Sr 4d": 0.33, "Rh 4d": 0.63, "As 4s": 0.054, "As 4p": 0.36}}, "structure": {"origin_choice": 2, "cell": {"a": 4.351, "c": 9.926}, "sites": [["Sr", "2c", 0.25, 0.25, 0.2566], ["Rh", "2a", 0.75, 0.25, 0], ["Rh", "2c", 0.25, 0.25, 0.6173], ["As", "2b", 0.75, 0.25, 0.5], ["As", "2c", 0.25, 0.25, 0.8703]], "relaxed_in": "r²SCAN", "starting_structure": "a calculated one from the Open Quantum Materials Database"}, "ground_state": {"method": "r²SCAN", "program": "our DFT code", "energy_above_hull_meV_per_atom": 48, "magnetic_order": "ferromagnetic", "kind_of_order_is_decided_in_this_method": false}, "notes_on_the_results": {"notes": ["Within 1.5 eV of the Fermi level the density of states, per eV and atom and averaged over about 0.1 eV, is highest (0.74) at −1.30 eV. Within 1.5 eV of the Fermi level it is lowest (0.25) at +1.30 eV.", "The remaining notes are on the crystal's structure and ground state.", "The crystal lies 48 meV per atom above another structure of this formula, one from our own calculations in space group P2_1/c.", "Another structure of this formula, one from the Materials Project in space group I4/mmm, lies 41 meV per atom below the crystal.", "The magnetic order is undecided, since the lowest states are too close to rank with confidence. DFT often gives a metal weak moments that the real one lacks, so this one's may not be real."]}, "run_times": {"this_property": ["Our DFT code, r²SCAN single point with density of states, 4 runs (10 atoms, 1,575-point k-mesh for the density of states, spin-polarised): from 31 s (256 k-points) to 78 s (864 k-points) on 16 vCPUs (Intel Xeon), summing to 3.5 min.", "Of these, the runs added for the analysis of the shells (methods run: r²SCAN) used 26 vCPU-minutes.", "Of these, the runs added for the analysis of the Fermi level (methods run: r²SCAN) used 31 vCPU-minutes.", "A calculation may also rest on runs that weren't added for it."]}}